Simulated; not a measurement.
{"formula": "NbNi9In2", "space_group": "P4/mmm", "property": "relaxed structure and formation energy", "method": {"name": "r²SCAN", "program": "dft", "known_error": "On magnetic metals in our tests, it missed measured formation enthalpies by 0.08 eV per atom and volumes by 2% on average. Its competing phases and elements may have used any of our builds. Put on one zero, their energies agreed within 0.13 meV per atom in nine of ten, but about one magnetic run in fifty ended in another state."}, "notes": ["A learned potential took the relaxation's first steps, and DFT finished it. No distortion of lower symmetry was looked for, except any that an order of spins or orbitals brings, so the crystal may be unstable against one.", "The hull is built from a list of measured and predicted phases of these elements, in the same method. Most of those were relaxed by a learned potential and then loosely by DFT, which in a few left the potential's cell as it was.", "In our tests the cohesive energies of 22 transition metals missed by 0.4 eV per atom on average, and a compound carries its elements' errors in proportion.", "The states at the Fermi level are averaged over about 0.1 eV.", "A label such as Ni1 counts that element's sites, in the structure's order.", "The formation energy is relative to bcc Nb, ferromagnetic fcc Ni and tetragonal In.", "Our list of phases has no other structure of this formula, so none was compared."], "caution": "Some of these results are doubtful; see the notes after them.", "structure": {"cell": {"a": 3.677, "c": 10.996}, "sites": [["Nb", "1a", 0, 0, 0], ["Ni", "1c", 0.5, 0.5, 0], ["Ni", "2e", 0, 0.5, 0.5], ["Ni", "2h", 0.5, 0.5, 0.3318], ["Ni", "4i", 0, 0.5, 0.1595], ["In", "2g", 0, 0, 0.3322]], "relaxed_in": "r²SCAN", "before_relaxation": {"source": "a calculated one, made by putting other elements into a structure from the Materials Project or the Crystallography Open Database and relaxing it with the learned potential PET-OMat", "space_group": "P4/mmm", "cell": {"a": 3.707, "c": 11.147}, "sites": [["Nb", "1a", 0, 0, 0], ["Ni", "1c", 0.5, 0.5, 0], ["Ni", "2e", 0, 0.5, 0.5], ["Ni", "2h", 0.5, 0.5, 0.3301], ["Ni", "4i", 0, 0.5, 0.1595], ["In", "2g", 0, 0, 0.333]]}}, "values": {"formation_energy_eV_per_atom": -0.149, "energy_above_hull_meV_per_atom": 19, "cohesive_energy_eV_per_atom": 4.57, "band_gap_eV": 0.0, "states_at_fermi_level_per_eV_per_atom": 0.54, "unenhanced_sommerfeld_coefficient_mJ_per_K2_per_mol_of_atoms": 1.28, "density_g_per_cm3": 9.5, "volume_Å3_per_atom": 12.39, "magnetic_order": "ferromagnetic", "kind_of_order_is_decided_in_this_method": false, "net_moment_μB_per_formula_unit": 0.68, "dimensions_of_bonding": 3, "is_polar": false, "nearest_neighbours_Å": {"Nb–Ni": 2.54, "Ni–Ni": 2.54, "Ni–In": 2.6}, "neighbours": {"Nb": "12 Ni (8 at 2.54 and 4 at 2.60 Å) [cuboctahedron]", "Ni1": "8 Ni at 2.54 Å and 4 Nb at 2.60 Å [cuboctahedron]", "Ni2": "8 Ni (4 at 2.60 and 4 at 2.61 Å) and 4 In at 2.61 Å [cuboctahedron]", "Ni3": "4 In at 2.60 Å and 8 Ni (4 at 2.61 and 4 at 2.64 Å) [cuboctahedron]", "Ni4": "2 Nb at 2.54 Å, 8 Ni (2 at 2.54, 4 at 2.60 and 2 at 2.64 Å) and 2 In at 2.64 Å [cuboctahedron]", "In": "12 Ni (4 at 2.60, 4 at 2.61 and 4 at 2.64 Å) [cuboctahedron]"}, "shortest_distances_of_other_pairs_Å": {"Nb–In": 3.65, "Nb–Nb": 3.68, "In–In": 3.68}, "lowest_mixture_of_other_formulas": [{"formula": "NiIn", "space_group": "P6/mmm", "share_of_atoms": 0.333, "formation_energy_eV_per_atom": -0.222, "structure_is_from": "the Materials Project"}, {"formula": "NbNi3", "space_group": "Pmmn", "share_of_atoms": 0.333, "formation_energy_eV_per_atom": -0.281, "structure_is_from": "the Materials Project"}, {"formula": "Ni", "share_of_atoms": 0.333}], "energy_above_that_mixture_meV_per_atom": 19}, "notes_on_the_results": {"notes": ["The relaxed crystal is itself among the listed phases, one built by analogy with a form of NbNi₉Al₂.", "The magnetic order is undecided, since the lowest states are too close to rank with confidence. DFT often gives a metal weak moments that the real one lacks, so this one's may not be real."]}, "run_times": {"relaxation_and_ground_state": ["The learned potential PET-OMat, first guess at the structure, which DFT may not use (12 atoms): 7 s on 4 vCPUs (AMD EPYC).", "r²SCAN single point, 4 runs (12 atoms): from 12 s (288 k-points, light settings) to 36 s (288 k-points, spin-polarised, light settings) on 4 vCPUs (AMD EPYC), summing to 85 s.", "r²SCAN single point, 12 runs (spin-polarised): from 15 s (12 atoms, 588 k-points) to 84 s (24 atoms, 144 k-points, light settings) on 16 vCPUs (AMD EPYC), summing to 8.8 min.", "r²SCAN relaxation (12 atoms, 256 k-points, spin-polarised, 5 steps): 19 s on 16 vCPUs (AMD EPYC).", "r²SCAN single point with band energies (12 atoms, 784 k-points, bands at 149 k-points, spin-polarised): 32 s on 16 vCPUs (AMD EPYC).", "Together these used 2.7 vCPU-hours."]}}